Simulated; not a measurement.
{"formula": "Ag3Pd3IrO8", "space_group": "C2/m", "property": "Mössbauer parameters", "of": {"nucleus": "193Ir"}, "method": {"name": "r²SCAN", "program": "dft", "known_error": "These runs use the DFT code's usual PAW data, as the ground state did."}, "notes": ["The hyperfine field rests on the calculated magnetic order, leaves out its orbital and dipolar parts, which can be as large, and isn't given as a value. It has hardly been tested at this nucleus, and may be several times off.", "Spin–orbit coupling is left out, which can move the gradients at and beside Ir. In our tests it moved some heavy elements' by next to nothing, and Bi's in Bi₂Se₃ by over half.", "The gradients are those of the magnetic state, whose order, uneven filling of the orbitals or slight distortion can give a site a gradient or an asymmetry that the structure's symmetry forbids.", "The gradient at Ir depends on how its open d shell is filled, which spin–orbit coupling, left out here, can change. In our tests on four salts of Fe with nearly degenerate d orbitals, the splittings were mostly 1.6 to 3 times too large.", "Where the asymmetry is near 1, the signs and Vzz's axis say little.", "The remaining notes are on the crystal's structure and ground state.", "Without a U, r²SCAN can turn an insulating oxide or halide with moments into a metal.", "The magnetic orders were compared without spin–orbit coupling, which is strong on Ir, and can change which is lowest.", "r²SCAN can give a metal moments that are too large, or that the real one lacks, and can choose the wrong order."], "caution": "The crystal's structure or ground state is in some doubt; see the notes after the results.", "values": {"sites": {"Ir": {"isomer_shift_mm_per_s": -0.31, "quadrupole_splitting_mm_per_s": -3.04, "Vzz_1e21_V_per_m2": -17.7, "asymmetry": 0.84, "Vzz_axis": "along b", "contact_hyperfine_field_T": null}}}, "structure": {"cell": {"a": 12.416, "b": 6.068, "c": 6.153, "beta": 117.35}, "sites": [["Ag", "2a", 0, 0, 0], ["Ag", "4f", 0.25, 0.25, 0.5], ["Pd", "2d", 0, 0.5, 0.5], ["Pd", "4e", 0.25, 0.25, 0], ["Ir", "2c", 0, 0, 0.5], ["O", "4i", 0.1466, 0, 0.8069], ["O", "4i", 0.3251, 0, 0.237], ["O", "8j", 0.0561, 0.2459, 0.3638]], "relaxed_in": "r²SCAN", "starting_structure": "a calculated one from the Alexandria database"}, "ground_state": {"method": "r²SCAN", "program": "dft", "energy_above_hull_meV_per_atom": 76, "magnetic_order": "antiferromagnetic"}, "notes_on_the_results": {"notes": ["The parameters are for atoms at rest. Velocities are for the γ ray of 73 keV. The splitting has the sign of eQVzz, for the ground level's tabulated quadrupole moment Q of +751 mb (Stone, IAEA, INDC(NDS)-0833, 2021).", "At Ir the calculation gives a contact hyperfine field of size 39.9 T.", "By Löwdin's projections in the DFT code, Ir's d orbitals hold 6.90 electrons, and dxy + dx²−y² − (dxz + dyz)/2 − dz² is −0.14, with z along the axis of Vzz. These counts move charge from anions to cations, so they compare only between sites with like neighbours, and to about 0.03 electron. A positive imbalance makes Vzz more positive, but uneven p orbitals, which aren't counted, often outweigh it.", "The isomer shift is against Ir metal, from the density at the nucleus by a straight line that is fitted to the measured shifts of 7 sites. So few sites make the known error itself unsure, and five of them are complex ions, which we calculated in salts of our own choice.", "The remaining notes are on the crystal's structure and ground state.", "In its magnetic order, a distortion strains the crystal by up to 0.2%, which is averaged out in the structure that is given."]}, "run_times": {"this_property": ["r²SCAN single point with electric field gradients (30 atoms, 240 k-points, spin-polarised): 12 min on 16 vCPUs (Intel Xeon).", "r²SCAN single point with electric field gradients on a coarser k-mesh as a check (30 atoms, 144 k-points, spin-polarised): 4.5 min on 16 vCPUs (Intel Xeon).", "r²SCAN single point (30 atoms, 216 k-points, spin-polarised): 4.3 min on 16 vCPUs (Intel Xeon).", "Together these used 5.6 vCPU-hours."]}}